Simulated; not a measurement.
{"formula": "BaAl2Ge2", "space_group": "Pnma", "property": "surface energy and work function", "of": {"face": "(1 0 1)", "terminations": ["Ge, with Al at 0.24 Å and Ge at 0.35 Å beneath it as cut", "Ge, with Al at 0.23 Å and Ge at 0.61 Å beneath it as cut"]}, "method": {"name": "r²SCAN on a slab", "program": "dft", "known_error": "In our r²SCAN tests, work functions were 0.2 eV too low on average and up to 0.7 (37 faces of 16 crystals), and five elements' mean surface energies within 21% of measurement; compounds' are untested."}, "notes": ["The surface stress is rough: in our test on one face of a metal, it went from 0.8 to 1.9 N/m with the mesh and the thickness.", "The slab's two sides differ, so its energy and stress are their means, and any pair of numbers is in the order of the terminations.", "The slab is bare and stoichiometric. A learned potential (PET-OMat) chose its cut and starting positions, from which r²SCAN relaxed it, with its middle held. A reconstruction may have been missed, and no other thickness was tried."], "caution": "The crystal's structure or ground state is in some doubt; see the notes after the results.", "values": {"mean_surface_energy_J_per_m2": 0.8, "work_function_eV": [4.07, 4.05], "mean_tensile_surface_stress_averaged_over_directions_N_per_m": 0.4, "outer_atoms_move_out_from_slab_middle_A": [{"Ge": -0.03}, {"Ge": 0.18}]}, "structure": {"cell": {"a": 10.271, "b": 4.272, "c": 10.99}, "sites": [["Ba", "4c", 0.2484, 0.25, 0.1752], ["Al", "4c", 0.0411, 0.25, 0.8833], ["Al", "4c", 0.1003, 0.25, 0.4528], ["Ge", "4c", 0.3527, 0.25, 0.4594], ["Ge", "4c", 0.4769, 0.25, 0.843]], "relaxed_in": "r²SCAN", "starting_structure": "a measured one from the Crystallography Open Database", "slab": {"atoms": 40, "thickness_A": 15.0, "surface_cell": {"a": 4.27, "b": 15.04, "gamma": 90.0}}}, "ground_state": {"method": "r²SCAN", "program": "dft", "energy_above_hull_meV_per_atom": 0, "magnetic_order": "none"}, "notes_on_the_results": {"notes": ["The cut breaks 14.0 Ba–Al (3.41 to 3.88 Å), 10.9 Ba–Ge (3.30 to 3.65 Å) and 6.2 Al–Ge (2.57 to 2.59 Å) bonds per nm², for the two new faces together.", "Another cut of this face gives 0.82 J/m², as the mean of its two sides.", "The remaining notes are on the crystal's structure and ground state.", "The ground state's bands, in r²SCAN, touch or overlap only slightly, and that functional can close a real gap."]}, "run_times": {"this_property": ["The learned potential PET-OMat, first guess at the structure, which DFT may not use (20 atoms): 7 s on 4 vCPUs (Intel Xeon).", "The learned potential PET-OMat, screening and relaxations of candidate slabs, 3 runs (at most 112 atoms): from 81 s (1 face) to 5.0 min (12 faces) on 16 vCPUs (AMD EPYC), summing to 9.4 min.", "r²SCAN relaxation in a fixed cell, 4 runs (cell with vacuum): from 31 s (20 atoms, 36 k-points, 4 steps) to 73 s (40 atoms, 36 k-points, 5 steps) on 16 vCPUs (AMD EPYC), summing to 4.1 min.", "r²SCAN single point, 7 runs: from 24 s (20 atoms, 455 k-points) to 91 s (40 atoms, 52 k-points, cell with vacuum) on 16 vCPUs (AMD EPYC), summing to 6.6 min.", "Together these used 5.4 vCPU-hours.", "These runs were for 4 cuts of its faces together."]}}